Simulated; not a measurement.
{"property": "adsorption energy", "adsorbate": "NH3", "adsorbate_name": "ammonia", "adsorbate_formula": "H3N", "surface": "bare Pd(111)", "series": ["Adsorption of the hydrides of C, N, O and F on bare Pd(111), changing the element", "Adsorption of the hydrides of group 15 on bare Pd(111), changing the element", "Adsorption of NH3 on the close-packed faces of bare metals, changing the metal"], "definition": "The energy of the slab with one adsorbate, less those of the relaxed clean slab and the free adsorbate, so that a negative one means binding. It has no zero-point, thermal or spin–orbit term.", "method": "Plane-wave PAW DFT, with a dipole correction and Gaussian smearing of 0.2 eV, extrapolated to none. r²SCAN+rVV10 relaxed the slabs at a cutoff of 570 eV with a shifted 2×2 mesh, and their energies are single points with a shifted 3×3 mesh. rev-vdW-DF2, vdW-DF2 and RPBE each relaxed the lowest structure and its references again, with no search of its own (so a looser form may be lower in it) and with the slab scaled to its own lattice, at 510 eV (570 for vdW-DF2). The free adsorbate is in a box, at Γ with 0.01 eV of smearing. The DFT code's cutoffs are the middle of a smooth edge, and its single points have its search for lower electronic states. The slab's runs have no spin, though r²SCAN+rVV10 would lower the clean one's free energy at this smearing by 0.43 eV by making it magnetic, which is probably an artefact.", "slab": "The slab was cut from the bulk crystal, with 4 atomic layers. The lowest 2 are held at the bulk's places. Its cell has 64 Pd, and one adsorbate on one side, which is 0.95 per nm².", "search": "The learned potential PET-MAD with D3 and another learned potential proposed poses from 208 starts and 48 further moves. DFT took a few steps in 7 trials, and went on to relax 3. The search was for the whole molecule, and didn't look for its reactions, whose products may lie much lower. Starts were put in contact, so a barrier may lie between the gas and a structure here.", "known_errors": "Against 16 measured energies of NH₃ and small organic molecules on Cu, Ag, Au and Pt, r²SCAN+rVV10 failed our check. It missed them by 0.22 eV on average (31% of their mean), always binding too strongly, and changes between like cases by 0.22 eV (42%). The other methods' errors in the energies were 11% in rev-vdW-DF2, 34% in vdW-DF2 and 55% in RPBE (4 cases). Against the RPA on its own structures, on Cu, Ru, Mo and TiN, r²SCAN+rVV10 bound molecules more strongly by 0.42 eV on average (44%, in 38 cases), and atoms and radicals by 0.45 eV (12%, in 17). rev-vdW-DF2 did so by 21% and 13%. In 70 random cases, two searches that were at least as thorough as this one differed by over 0.05 eV in five (by up to 1.2 eV, or about 50%), and in a sixth only one of them found a minimum with the molecule whole. So a lower structure is missed in a few per cent or more. In 25 cases, 1.3 to 2 times the area moved the energy by 0.02 eV on average (1%), and 0.19 at most. On ten metallic faces two more held layers moved CO's and O's energies by 0.06 eV on average (2%), and by 0.13 at most.", "adsorption_energy_eV": {"r²SCAN+rVV10": -1.1, "rev-vdW-DF2": -0.99, "vdW-DF2": -0.75, "RPBE": -0.49}, "agreement": "The 4 functionals agree on the sign. They span 0.61 eV, or 55% of r²SCAN+rVV10's value.", "log10_of_the_desorption_rate_per_s": {"about": "Only an estimate, which takes the binding energy for the barrier. Its prefactor of 1e15 per second is assumed, and could be off by two or three powers of ten. Each 0.1 eV of error in the energy is about another, and r²SCAN+rVV10 mostly binds too strongly, so the true rate is probably higher, and may lie outside the range. A reaction may come first.", "150 °C": {"r²SCAN+rVV10": 2, "range_over_the_functionals": [2, 9]}, "300 °C": {"r²SCAN+rVV10": 5, "range_over_the_functionals": [5, 11]}}, "in_r²SCAN+rVV10": {"geometry": {"about": "A bond here is a distance within 0.4 Å of the sum of two covalent radii, or 0.3 Å with H.", "binding": "Its N is bonded to 1 Pd of the surface.", "bonds_to_the_surface": {"adsorbate N (which had bonds to 3 H) to surface Pd": {"ang": [2.13], "bond_index_ICOBI": [0.32]}}, "height_of_its_lowest_N_over_the_outermost_Pd_ang": 2.21, "its_most_changed_bonds_free_and_adsorbed_ang": {"N–H": [[1.013, 1.014], [1.013, 1.014], [1.013, 1.014]]}, "angles_free_and_adsorbed_deg": {"at its bonded N": [[106.4, 106.5, 106.5], [109.3, 109.3, 109.3]]}, "largest_move_in_the_slab_but_for_H_ang": {"Pd": 0.09}, "shortest_distance_to_its_periodic_images_ang": 9.35}, "parts_of_the_energy_eV": {"straining_the_slab": 0.02, "straining_the_adsorbate": 0.01, "joining_the_two_in_those_shapes": -1.13}, "rVV10's_term_within_the_whole_eV": -0.18, "bader_charges_e": {"net_on_the_adsorbate's_atoms": 0.19, "at_its_closest_bonds_before_and_after": {"adsorbate N (which had bonds to 3 H)": [-1.05, -1.04], "surface Pd": [-0.03, 0.13]}}, "dipole_of_the_free_adsorbate_debye": 1.5, "work_function_clean_and_covered_eV": [5.33, 4.39], "d_band_centre_of_the_clean_site_from_the_fermi_level_eV": {"Pd": -1.82}, "vibrations": {"about": "Harmonic and unscaled. The slab is fixed. Modes against the surface are rough, and those under 100 cm⁻¹ aren't listed.", "free_per_cm": [3594, 3594, 3467, 1668, 1667, 1039], "adsorbed_per_cm": [3564, 3562, 3433, 1626, 1625, 1129, 576, 574, 331], "change_of_zero_point_energy_on_adsorption_eV": 0.1}, "structure": {"about": "In Å, from the slab's nearest atom, with z along the outward normal.", "cell_ang": [[11.004, 0.0, 0.0], [-5.502, 9.529, 0.0], [0.0, 0.0, 24.0]], "adsorbate": ["N 0.00 0.00 2.13", "H 0.79 0.53 2.47", "H -0.86 0.43 2.47", "H 0.06 -0.95 2.47"], "nearest_atoms_of_the_slab": ["Pd 0.00 0.00 0.00", "Pd -2.77 0.00 -0.09", "Pd 1.39 2.40 -0.10", "Pd 1.39 -2.40 -0.09", "Pd -1.39 2.40 -0.09", "Pd -1.38 -2.40 -0.09", "Pd 2.77 0.00 -0.09", "Pd -4.13 2.38 -0.08", "Pd 4.13 2.38 -0.08", "Pd 0.00 -4.77 -0.08"]}}, "as_the_other_functionals_relaxed_it": {"rev-vdW-DF2": {"lattice_longer_by_percent": 0.6, "bond_from_its_N_to_Pd_ang": 2.14}, "vdW-DF2": {"lattice_longer_by_percent": 5.1, "bond_from_its_N_to_Pd_ang": 2.24}, "RPBE": {"lattice_longer_by_percent": 2.3, "bond_from_its_N_to_Pd_ang": 2.21}}, "orbital_levels_from_the_vacuum_eV": {"about": "An empty level within 1.2 eV of the vacuum is left out.", "r²SCAN+rVV10": {"free_adsorbate": {"highest_filled": -6.49}}}, "runs_below": "They are those on the slab with its adsorbate, and any that ran out of memory. The references' had like inputs, and are left out with their warnings. The first steps were stopped after six on purpose, which the DFT code can call a failure.", "run_times": ["relaxations with a learned potential, and not DFT (68 atoms): 7 s on one shared H100.", "search for poses with the learned potential PET-MAD-S 1.6.0 and D3 (68 atoms): 821 s on 16 vCPUs (AMD EPYC).", "r²SCAN+rVV10 first steps from several poses in the DFT code, 2 runs (68 atoms): 697 to 715 s each on 8 vCPUs (AMD EPYC, Intel Xeon).", "r²SCAN+rVV10 relaxation, 2 runs (68 atoms): 98 to 708 s each on 8 vCPUs (AMD EPYC).", "r²SCAN+rVV10 forces at displaced structures, for vibrations, in the DFT code (68 atoms): 1,347 s on 8 vCPUs (AMD EPYC).", "r²SCAN+rVV10 single point, 2 runs (68 atoms): 276 to 649 s each on 8 vCPUs (AMD EPYC).", "rev-vdW-DF2 relaxation (68 atoms): 128 s on 8 vCPUs (AMD EPYC).", "rev-vdW-DF2 single point (68 atoms): 69 s on 8 vCPUs (AMD EPYC).", "vdW-DF2 relaxation (68 atoms): 135 s on 8 vCPUs (AMD EPYC).", "vdW-DF2 single point (68 atoms): 124 s on 8 vCPUs (AMD EPYC).", "RPBE relaxation (68 atoms): 196 s on 8 vCPUs (AMD EPYC).", "RPBE single point (68 atoms): 75 s on 8 vCPUs (AMD EPYC)."]}